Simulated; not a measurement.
{"formula": "Na(H3PO4)(H2PO4)", "space_group": "P2_1/c", "property": "effective masses", "method": {"name": "r²SCAN without spin–orbit coupling or phonons, as the bare bands' conductivity masses, averaged over each edge's carriers at 300 K", "program": "The DFT code and BoltzTraP2 26.3.1", "known_error": "We have no test on bands as narrow as its holes', whose masses depend strongly on the functional, and whose real carriers often hop as small polarons, while in our tests the electrons' masses of 12 semiconductors were 8% off HSE06's."}, "notes": ["A carrier's mass is the harmonic mean over directions.", "The distance to the next band is the least at one k-point, among the states within 0.1 eV of the edge.", "A density-of-states mass gives the effective density of states at 300 K, and can lie under the conductivity mass where a band isn't parabolic.", "The remaining notes are on the crystal's structure and ground state.", "The gap in r²SCAN is typically 20 to 30% too narrow, by our tests."], "structure": {"cell": {"a": 8.479, "b": 7.79, "c": 10.399, "beta": 90.66}, "sites": [["Na", "4e", 0.2209, 0.0878, 0.1635], ["H", "4e", 0.0411, 0.598, 0.8998], ["H", "4e", 0.1697, 0.7073, 0.1904], ["H", "4e", 0.1915, 0.0377, 0.8595], ["H", "4e", 0.4366, 0.1546, 0.5206], ["H", "4e", 0.4745, 0.6683, 0.6655], ["P", "4e", 0.0392, 0.2413, 0.43], ["P", "4e", 0.4143, 0.5068, 0.1921], ["O", "4e", 0.0034, 0.2138, 0.5758], ["O", "4e", 0.106, 0.0859, 0.3658], ["O", "4e", 0.1136, 0.696, 0.6422], ["O", "4e", 0.1505, 0.1014, 0.9403], ["O", "4e", 0.259, 0.5561, 0.2533], ["O", "4e", 0.3842, 0.1576, 0.6074], ["O", "4e", 0.463, 0.547, 0.7008], ["O", "4e", 0.4864, 0.65, 0.1145]], "relaxed_in": "r²SCAN", "starting_structure": "a measured one, of the deuterated compound, from the Crystallography Open Database"}, "values": {"electron_mass_mₑ": 0.55, "electron_masses_by_direction_mₑ": {"at 9° from a": 0.56, "across that direction": 0.55}, "electron_density_of_states_mass_mₑ": 0.55, "effective_density_of_conduction_states_at_300_K_per_cm3": 1e+19, "conduction_bottom_at": "Γ", "distance_to_the_next_conduction_band_eV": 1.29, "hole_mass_mₑ": 21, "hole_masses_by_direction_mₑ": {"at 10° from a": 17, "along b": 18, "at 10° from the normal to the ab plane": 34}, "hole_density_of_states_mass_mₑ": 11, "effective_density_of_valence_states_at_300_K_per_cm3": 9.7e+20, "valence_top_at": "Γ", "distance_to_the_next_valence_band_eV": 0.0}, "ground_state": {"method": "r²SCAN", "program": "dft", "energy_above_hull_meV_per_atom": 0, "magnetic_order": "none"}, "run_times": {"this_property": ["r²SCAN single point with band energies, 5 runs (64 atoms, 18 k-points): from 16 s (bands at 25 k-points) to 90 s (bands at 320 k-points) on 16 vCPUs (AMD EPYC), summing to 4.8 min.", "BoltzTraP2, band interpolation and Boltzmann transport (64 atoms, 16 bands, 295 irreducible k-points): 5 s on 4 vCPUs (AMD EPYC).", "Together these used 77 vCPU-minutes."]}}